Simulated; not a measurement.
{"formula": "Ag5ZnGa8", "space_group": "I-4", "property": "Bader charges", "method": {"name": "r²SCAN, with Bader's analysis of the density", "program": "our DFT code", "known_error": "In our tests on over 100 crystals, our DFT code's and VASP's mean charges of an element differed by 0.01 e in the median, and by about 0.3 e at most, in perchlorates, where our DFT code's match a calculation with all the electrons."}, "notes": ["Sites are numbered by element in the order of the structure's list, and are given only where an element's atoms differ by 0.05 e or more.", "A Bader charge is not an oxidation state: in a salt it's usually smaller, and in an alloy it also counts how the atoms share the space.", "Our own script averages the atoms' charges, and gives any maximum of the density on a bond between two like atoms of a non-metal or metalloid to those atoms.", "Electrons between the atoms, as in an electride, count as an atom's unless the density has a maximum there."], "caution": "The crystal's structure or ground state is in some doubt; see the notes after the results.", "structure": {"cell": {"a": 8.68, "c": 6.75}, "sites": [["Ag", "2a", 0, 0, 0], ["Ag", "8g", 0.0883, 0.1546, 0.6483], ["Zn", "2c", 0, 0.5, 0.25], ["Ga", "8g", 0.1088, 0.3805, 0.9184], ["Ga", "8g", 0.1248, 0.2183, 0.2495]], "relaxed_in": "r²SCAN", "starting_structure": "a calculated one from the Alexandria database"}, "values": {"mean_charges_e": {"Ag": -0.21, "Zn": 0.02, "Ga": 0.13}, "charges_of_unlike_sites_e": {"Ag1": -0.16, "Ag2": -0.22}, "mean_basin_volumes_Å3": {"Ag": 19.2, "Zn": 15.8, "Ga": 17.8}}, "ground_state": {"method": "r²SCAN", "program": "our DFT code", "energy_above_hull_meV_per_atom": 108, "magnetic_order": "none"}, "notes_on_the_results": {"notes": ["The remaining notes are on the crystal's structure and ground state.", "The crystal's relaxation moved far from the starting structure."]}, "run_times": {"this_property": ["Our DFT code, r²SCAN single point with Bader charges (14 atoms, 320 k-points): 28 s on 16 vCPUs (Intel Xeon)."]}}